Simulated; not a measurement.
{"formula": "RhPt3Cu2", "space_group": "P4/mmm", "property": "Bader charges", "method": {"name": "r²SCAN, with Bader's analysis of the density", "program": "our DFT code", "known_error": "In our tests on over 100 crystals, our DFT code's and VASP's mean charges of an element differed by 0.01 e in the median, and by about 0.3 e at most, in perchlorates, where our DFT code's match a calculation with all the electrons."}, "notes": ["Sites are numbered by element in the order of the structure's list, and are given only where an element's atoms differ by 0.05 e or more.", "A Bader charge is not an oxidation state: in a salt it's usually smaller, and in an alloy it also counts how the atoms share the space.", "Our own script averages the atoms' charges, and gives any maximum of the density on a bond between two like atoms of a non-metal or metalloid to those atoms.", "Electrons between the atoms, as in an electride, count as an atom's unless the density has a maximum there.", "The values leave out spin–orbit coupling.", "The remaining notes are on the crystal's structure and ground state.", "The magnetic orders were compared without spin–orbit coupling, which is strong on Rh, and can change which is lowest.", "r²SCAN can give a metal moments that are too large, or that the real one lacks, and can choose the wrong order."], "values": {"mean_charges_e": {"Rh": 0.24, "Pt": -0.34, "Cu": 0.4}, "charges_of_unlike_sites_e": {"Pt1": -0.42, "Pt2": -0.31}, "mean_basin_volumes_Å3": {"Rh": 13.4, "Pt": 16.5, "Cu": 10.1}}, "structure": {"cell": {"a": 2.743, "c": 11.059}, "sites": [["Rh", "1a", 0, 0, 0], ["Pt", "1d", 0.5, 0.5, 0.5], ["Pt", "2h", 0.5, 0.5, 0.1752], ["Cu", "2g", 0, 0, 0.3386]], "relaxed_in": "r²SCAN", "starting_structure": "a calculated one from the Alexandria database"}, "ground_state": {"method": "r²SCAN", "program": "our DFT code", "energy_above_hull_meV_per_atom": 26, "magnetic_order": "ferromagnetic"}, "run_times": {"this_property": ["Our DFT code, r²SCAN single point with Bader charges (6 atoms, 1,296 k-points, spin-polarised): 79 s on 4 vCPUs (Intel Xeon)."]}}